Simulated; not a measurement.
{"formula": "V3RuRh6", "space_group": "P2_1/m", "property": "plasma frequency and Fermi velocity", "method": {"name": "r²SCAN", "program": "The DFT code and BoltzTraP2 26.3.1", "known_error": "In our tests on 28 metals, its plasma frequencies missed the measured ones by 13% in the median and were mostly too high, most of all in the magnets Fe and FeSn, at 1.7 and 2.6 times the measured."}, "notes": ["BoltzTraP2 interpolated the bands from 4425 irreducible k-points. The sums over the Fermi surface are at 300 K, without spin–orbit coupling. The plasma frequency is Drude's, unscreened. All electrons are taken to have one mean free path λ, which isn't calculated. Correlations that make electrons heavier are left out.", "These are the figures of the magnetic order that is given, and can change much with that order.", "The remaining notes are on the crystal's structure and ground state.", "r²SCAN can give a metal moments that are too large, or that the real one lacks, and can choose the wrong order."], "caution": "The crystal's structure or ground state is in some doubt; see the notes after the results.", "values": {"plasma_frequency_eV": 2.99, "rms_fermi_velocity_1e5_m_per_s": 2.53, "resistivity_times_mean_free_path_1e-16_ohm_m2": 15.8, "lowest_plasma_frequency_eV": 2.55, "highest_plasma_frequency_eV": 3.46, "resistivity_times_mean_free_path_along_best_axis_1e-16_ohm_m2": 12.3, "resistivity_times_mean_free_path_along_worst_axis_1e-16_ohm_m2": 21.1, "spin_polarisation_of_current_percent": 11}, "structure": {"cell": {"a": 7.156, "b": 4.284, "c": 9.322, "beta": 109.19}, "sites": [["V", "2e", 0.0875, 0.25, 0.2334], ["V", "2e", 0.3008, 0.25, 0.0299], ["V", "2e", 0.6932, 0.25, 0.6284], ["Ru", "2e", 0.9026, 0.25, 0.4336], ["Rh", "2e", 0.0957, 0.25, 0.7321], ["Rh", "2e", 0.2973, 0.25, 0.5319], ["Rh", "2e", 0.4924, 0.25, 0.3285], ["Rh", "2e", 0.5004, 0.25, 0.8351], ["Rh", "2e", 0.7012, 0.25, 0.1329], ["Rh", "2e", 0.8928, 0.25, 0.9287]], "relaxed_in": "r²SCAN", "starting_structure": "a calculated one from the Alexandria database"}, "ground_state": {"method": "r²SCAN", "program": "dft", "energy_above_hull_meV_per_atom": 41, "magnetic_order": "ferromagnetic", "kind_of_order_is_decided_in_this_method": false}, "notes_on_the_results": {"notes": ["The plasma frequency is 3.46 eV along b, 2.89 at 3° from [10−1] and 2.55 at 13° from [101], with a root mean square of 2.99.", "The resistivity times λ is 12.3 × 10⁻¹⁶ Ω m² along b, 16.4 along [10−1] and 21.1 at 16° from [101], with a harmonic mean of 15.8.", "The mean plasma frequency is 2.23 eV for the majority spin and 2.00 eV for the minority spin, which add in squares. In these sums the two spins have 0.42 and 0.31 states per eV and atom, with root-mean-square velocities of 2.48 and 2.58 × 10⁵ m/s. With one relaxation time, the current's spin polarisation is 11%, in favour of the majority spin.", "The remaining notes are on the crystal's structure and ground state.", "The magnetic order is undecided, since the lowest states are too close to rank with confidence."]}, "run_times": {"this_property": ["r²SCAN single point with band energies, 33 runs (20 atoms, 320 k-points, spin-polarised): from 52 s (bands at 260 k-points) to 4.3 min (bands at 261 k-points) on 16 vCPUs, summing to 80 min.", "BoltzTraP2, band interpolation and Boltzmann transport, 4 runs (20 atoms): from 4 s (22 bands, 80 irreducible k-points) to 13 s (25 bands, 1,562 irreducible k-points) on 4 vCPUs (AMD EPYC), summing to 26 s.", "BoltzTraP2, band interpolation and Boltzmann transport (20 atoms, 25 bands, 4,425 irreducible k-points): 52 s on 32 vCPUs (AMD EPYC).", "Together these used 22 vCPU-hours."]}}